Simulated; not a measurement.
{"formula": "C14H8N2", "space_group": "C2/c", "property": "relaxed structure and formation energy", "method": {"name": "r²SCAN+rVV10", "program": "dft", "known_error": "On molecular and organic crystals with hydrogen in our tests, none with a Hubbard U, it put 14 formation energies 0.1 eV per atom below their measured enthalpies, and made volumes 5% too small, on average. Its competing phases and elements may have used any of our builds. Put on one zero, their energies agreed within 0.13 meV per atom in nine of ten, but about one magnetic run in fifty ended in another state."}, "notes": ["The hull is built from a list of measured and predicted phases of these elements, in the same method. Most of those were relaxed by a learned potential and then loosely by DFT, which in a few left the potential's cell as it was.", "The formation energy leaves out zero-point energy, which matters with so much hydrogen.", "The cohesive energy is relative to free atoms, and not to free molecules.", "An organic compound can lie far above the hull and still keep, since its bonds change only over high barriers.", "The groups are judged by their atoms' distances, and leave out bonds to metals.", "A label such as C1 counts that element's sites, in the structure's order.", "The formation energy is relative to graphite, H₂ molecules and N₂ molecules.", "Our list of phases has no other structure of this formula, so none was compared.", "In a crystal of molecules, the gap in r²SCAN+rVV10 was typically 35 to 45% narrower than by G₀W₀ in our tests."], "values": {"formation_energy_eV_per_atom": 0.108, "energy_above_hull_meV_per_atom": 256, "cohesive_energy_eV_per_atom": 5.57, "band_gap_eV": 3.0, "gap_is_direct": false, "least_direct_gap_eV": 3.19, "density_g_per_cm3": 1.42, "volume_Å3_per_atom": 9.93, "magnetic_order": "none", "covalent_groups_of_non_metals_per_formula_unit": {"C14H8N2": 1}, "dimensions_of_bonding": 0, "is_polar": false, "nearest_neighbours_Å": {"C–H": 1.08, "C–N": 1.16, "C–C": 1.38}, "neighbours": {"C1": "1 N at 1.16 Å and 1 C at 1.42 Å (N–C–C 177°)", "C2 and C3": "3 C at 1.40 to 1.48 Å", "C4, C5, C6 and C7": "1 H at 1.08 Å and 2 C at 1.38 to 1.40 Å (C–C–C 120 to 121°)", "H1, H2, H3 and H4": "1 C at 1.08 Å", "N": "1 C at 1.16 Å"}, "lowest_mixture_of_other_formulas": [{"formula": "C", "share_of_atoms": 0.562}, {"formula": "NH3", "space_group": "P2_13", "share_of_atoms": 0.333, "formation_energy_eV_per_atom": -0.365, "structure_is_from": "the Materials Project"}, {"formula": "CH4", "space_group": "I-43m", "share_of_atoms": 0.104, "formation_energy_eV_per_atom": -0.258, "structure_is_from": "the Materials Project"}], "energy_above_that_mixture_meV_per_atom": 256}, "measured": ["Measured at 173 K: a = 15.784 Å, b = 3.945 Å, c = 16.608 Å and β = 101.63° (Kang et al., Acta Crystallographica E, 2015; COD 2240792). The relaxed volume is 5.9% smaller. In the measured cell, the relaxed fractional coordinates put every atom but H within 0.08 Å of its measured place, and every H within 0.22 Å. A measured place of H is often rough, above all where it was found with X-rays, which hardly see H and put it too near the atom that it is bonded to.", "Measured: volume 10.55 Å³/atom (173 K, diffraction).", "Measured: volume 10.88 Å³/atom (223 K, diffraction)."], "structure": {"cell": {"a": 15.629, "b": 3.778, "c": 16.527, "beta": 102.43}, "sites": [["C", "8f", 0.03, 0.2583, 0.1099], ["C", "8f", 0.0412, 0.4908, 0.7819], ["C", "8f", 0.0444, 0.396, 0.3641], ["C", "8f", 0.1194, 0.3714, 0.7633], ["C", "8f", 0.1229, 0.4019, 0.424], ["C", "8f", 0.1971, 0.366, 0.8229], ["C", "8f", 0.1992, 0.4801, 0.9032], ["H", "8f", 0.119, 0.2741, 0.7016], ["H", "8f", 0.1222, 0.3107, 0.486], ["H", "8f", 0.2566, 0.2698, 0.8069], ["H", "8f", 0.2603, 0.4747, 0.9487], ["N", "8f", 0.0879, 0.1389, 0.0856]], "relaxed_in": "r²SCAN+rVV10", "before_relaxation": {"source": "a measured one from the Crystallography Open Database", "space_group": "C2/c", "cell": {"a": 15.784, "b": 3.945, "c": 16.608, "beta": 101.63}, "sites": [["C", "8f", 0.0315, 0.2478, 0.1117], ["C", "8f", 0.0407, 0.4996, 0.7817], ["C", "8f", 0.0436, 0.3848, 0.3628], ["C", "8f", 0.1177, 0.3776, 0.7636], ["C", "8f", 0.1204, 0.3901, 0.4217], ["C", "8f", 0.1939, 0.3726, 0.8226], ["C", "8f", 0.1954, 0.4892, 0.9015], ["H", "8f", 0.1181, 0.2963, 0.7098], ["H", "8f", 0.1209, 0.3106, 0.4758], ["H", "8f", 0.2455, 0.2883, 0.8086], ["H", "8f", 0.2478, 0.4861, 0.9414], ["N", "8f", 0.0888, 0.135, 0.0882]]}}, "notes_on_the_results": {"notes": ["DFT reaches this structure both by itself and after a learned potential has taken the relaxation's first steps. No distortion of lower symmetry was looked for, except any that an order of spins or orbitals brings, so the crystal may be unstable against one.", "Its volume ends 6% smaller than in the measured structure from which it began. The calculation leaves out thermal and zero-point expansion.", "The strongest bonds, judged by their lengths, form separate C₁₄H₈N₂ groups, and the shortest contact between those is H–H at 2.30 Å. Between atoms other than H it is C–N at 3.32 Å.", "No moments survive from a start with parallel spins.", "The band gap is indirect, from Γ to a point near k = (0, 0.51, 0). The least direct gap lies at the zone-boundary point k = (1, 0, 0). Here k is in the reciprocal axes of the conventional cell."]}, "run_times": {"relaxation_and_ground_state": ["The learned potential PET-MAD, first guess at the structure, which DFT may not use (48 atoms): 21 s on 4 vCPUs (Intel Xeon).", "r²SCAN+rVV10 single point, 2 runs (48 atoms, 24 k-points, spin-polarised): 11 to 13 s each on 16 vCPUs (Intel Xeon).", "r²SCAN+rVV10 relaxation, 5 runs (48 atoms): from 6 s (24 k-points, 2 steps) to 41 s (24 k-points, 13 steps) on 16 vCPUs (Intel Xeon), summing to 89 s.", "r²SCAN+rVV10 single point with band energies, 2 runs (48 atoms, 24 k-points): 11 s (bands at 18 k-points) and 19 s (bands at 63 k-points) on 16 vCPUs (Intel Xeon).", "Together these used 40 vCPU-minutes."]}}